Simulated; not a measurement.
{"fragment": "CH3CCHC(CH2)O", "formula": "C5H6O", "face": "NiSi₂(111)", "about": "Part of a network of reactions for the thermal atomic layer deposition of NiSi2 on itself. The slab was cut from the crystal at rev-vdW-DF2's lattice (a = 5.437 Å), and is 10.9 Å thick, with its lowest 50% of atoms held and Si outermost. In rev-vdW-DF2 it had the lowest surface energy of 18 endings of 9 low-index faces that aren't polar, each in its smallest cell, at chemical potentials midway between those of the film's equilibria with its two neighbouring solids. In rev-vdW-DF2's tests of this slab with Cl, CO and an adatom, a finer k-mesh than the energies' moved an energy of adsorption by up to 0.02 eV (2.5%), a wider cell (where the site was the same) by 0.009 eV (1.1%), and more held layers by 0.01 eV (1.2%), where the percentages are of those energies' mean size.", "method": "Plane-wave PAW DFT. rev-vdW-DF2 made the structures and vibrations, from starts that learned potentials proposed, and r²SCAN+rVV10, optB88-vdW and RPBE are single points on those structures. optB88-vdW is close kin to rev-vdW-DF2, so their agreement shows little, and RPBE has no dispersion, so it binds large fragments too weakly. A star marks what is adsorbed. Each fragment is alone in its cell on a clean face, where a film that grows is crowded and rough. Energies are electronic, with no zero-point energy unless they say so. The slab is Ni36Si72, with its lowest 54 atoms held, in a cell of 1.15 nm² by 27.5 Å, with a dipole correction. Its k-mesh is 2×2 shifted for structures and 3×3 shifted for energies, which are extrapolated from a Gaussian smearing of 0.2 eV. Each energy had a search for lower electronic states. rev-vdW-DF2's also tested for a magnet, and the other methods have spin only where it found one. Free molecules and solids were relaxed in rev-vdW-DF2 too, in cells and meshes of their own, and each method has one cutoff for them and the slab. Atoms count as bonded within 1.22 times the sum of their covalent radii plus 0.1 Å, and hollows of different stacking aren't told apart. Wavenumbers are with the slab held still, so by the reduced mass the stretch of a bond to one of its atoms is too low, by up to about half where that atom is much the lighter.", "search": "The learned potential PET-MAD relaxed 112 starts, which were made by docking it at random sites. It then tried 96 changes to the lowest. Another learned potential relaxed 144 more starts. DFT relaxed 4 of the proposed structures.", "known_errors": ["Against 9 binding energies of H, O and small molecules on Ru, Rh and Ir, derived from measurements, the mean absolute error was 0.33 eV (29% of the mean size) in rev-vdW-DF2, 0.49 (43%) in r²SCAN+rVV10, 0.33 (29%) in optB88-vdW and 0.29 (25%) in RPBE. In rev-vdW-DF2, all of them were too strong. RPBE's error is mostly that of NH₃ and two alkanes, which it binds too weakly or not at all. In rev-vdW-DF2, 7 differences between them of over 0.2 eV (0.61 on average) were 25% off, and 100% had the right sign. So rev-vdW-DF2 missed our pass mark (0.2 eV and 25%, with differences under 50% off and 85% right in sign). Trends between faces are barely tested. No measured case had a halogen, a precursor or a large ligand, or was on Mo or a compound.", "A random 75 early fragments were searched again, about three times as hard and from another seed. In rev-vdW-DF2 that found a state over 0.1 eV lower (3% of a mean formation energy) in 6 of them, by at most 0.8 eV. The larger ones among them had had about 50 to 65 starts on PET-MAD, where later ones have 112."], "first_starts_that_became_something_else_on_PET-MAD": {"cyclo[C(CH3)CH2C(O)CH]*": 2, "CH3CCHCCH2* + O*": 1}, "formation_energy_eV": {"reaction": "5 CH4(g) + H2O(g) → CH3CCHC(CH2)O* + 8 H2(g)", "rev-vdW-DF2": 4.4, "r²SCAN+rVV10": 4.8, "optB88-vdW": 4.28, "RPBE": 6.21, "range": "1.93 eV, 39% of their mean size (0.52 eV without RPBE)", "signs": "agree"}, "in_rev-vdW-DF2": {"bonded": "C to 1 Si (×2); C to 1 Ni and 1 Si; O to 1 Si", "bonds_to_the_slab_Å": {"C1–Si(s)": [1.91], "C4–Ni(s)": [2.12], "C4–Si(s)": [2.41], "O5–Si(s)": [1.68], "C8–Si(s)": [1.87]}, "own_bonds_Å": {"C1–C4": 1.54, "C4–O5": 1.46, "C4–C6": 1.49, "C6–C8": 1.34, "C8–C9": 1.5}, "bader_charge_e": -2.2, "bader_charges_e": {"C1": -0.64, "C4": 0.25, "O5": -1.28, "C6": -0.03, "C8": -0.68, "C9": 0.03}, "work_function_eV": {"clean": 4.74, "with_it": 4.47}, "d_band_centre_of_the_bonded_atoms_when_clean_eV": -2.67, "largest_move_of_a_slab_atom_Å": 0.09, "poses_and_their_eV_above_it_on_the_structures_mesh": [["C to 1 Si (×2); C to 1 Ni and 1 Si; O to 1 Si", 0.0], ["O to 1 Si; C to 1 Si", 0.39], ["C to 1 Si (×2); O to 1 Si", 0.44], ["C to 1 Si; O to 1 Si; C to 1 Ni and 1 Si", 0.63]], "structure_Å": "C1 0.00 0.00 1.76; H2 -0.64 0.59 2.43; H3 0.20 -0.98 2.22; C4 1.31 0.74 1.42; O5 2.47 -0.12 1.62; C6 1.47 1.95 2.27; H7 1.67 1.73 3.33; C8 1.33 3.22 1.84; C9 1.35 4.43 2.72; H10 1.52 4.16 3.77; H11 0.39 4.97 2.66; H12 2.14 5.14 2.41; Si(s) -0.75 -0.17 0.02; Ni(s) 1.20 1.05 -0.67; Si(s) 3.08 -0.17 0.05; Si(s) 1.17 3.28 -0.02"}, "run_times": ["a search for a fragment's poses with the learned potential PET-MAD (120 atoms): 1,037 s on 16 vCPUs (AMD EPYC).", "relaxations with a learned potential, and not DFT (120 atoms): 26 s on one shared H100.", "rev-vdW-DF2 relaxation of a slab, 5 runs (108 to 120 atoms): 33 to 781 s each on 16 vCPUs (AMD EPYC, Intel Xeon).", "rev-vdW-DF2 single point on a slab, with a search for lower electronic states, 3 runs (108 to 120 atoms): 26 to 307 s each on 16 vCPUs (AMD EPYC).", "r²SCAN+rVV10 single point on a slab, with a search for lower electronic states, 2 runs (108 to 120 atoms): 128 to 204 s each on 16 vCPUs (AMD EPYC).", "optB88-vdW single point on a slab, with a search for lower electronic states, 2 runs (108 to 120 atoms): 47 to 59 s each on 16 vCPUs (AMD EPYC).", "RPBE single point on a slab, with a search for lower electronic states, 2 runs (108 to 120 atoms): 39 to 45 s each on 16 vCPUs (AMD EPYC).", "rev-vdW-DF2 force constants of an adsorbate by finite differences in the DFT code, 2 runs (120 atoms): 543 to 639 s each on 16 vCPUs (AMD EPYC)."]}